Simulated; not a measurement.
{"formula": "Y3Ga4Al7", "space_group": "C2/m", "property": "Bader charges", "method": {"name": "r²SCAN, with Bader's analysis of the density", "program": "our DFT code", "known_error": "In our tests on over 100 crystals, our DFT code's and VASP's mean charges of an element differed by 0.01 e in the median, and by about 0.3 e at most, in perchlorates, where our DFT code's match a calculation with all the electrons."}, "notes": ["Sites are numbered by element in the order of the structure's list, and are given only where an element's atoms differ by 0.05 e or more.", "A Bader charge is not an oxidation state: in a salt it's usually smaller, and in an alloy it also counts how the atoms share the space.", "Our own script averages the atoms' charges, and gives any maximum of the density on a bond between two like atoms of a non-metal or metalloid to those atoms.", "Electrons between the atoms, as in an electride, count as an atom's unless the density has a maximum there."], "structure": {"cell": {"a": 15.839, "b": 4.169, "c": 9.822, "beta": 125.95}, "sites": [["Y", "2a", 0, 0, 0], ["Y", "4i", 0.3206, 0, 0.316], ["Ga", "4i", 0.1209, 0, 0.8411], ["Ga", "4i", 0.3375, 0, 0.7317], ["Al", "2c", 0, 0, 0.5], ["Al", "4i", 0.1566, 0, 0.4243], ["Al", "4i", 0.3231, 0, 0.9768], ["Al", "4i", 0.4898, 0, 0.7067]], "relaxed_in": "r²SCAN", "starting_structure": "a calculated one from the Alexandria database"}, "values": {"mean_charges_e": {"Y": 1.5, "Ga": -2.1, "Al": 0.55}, "charges_of_unlike_sites_e": {"Y1": 1.57, "Y2": 1.47, "Al1": 0.06, "Al2": 0.48, "Al3": 0.94, "Al4": 0.48}, "mean_basin_volumes_Å3": {"Y": 16.4, "Ga": 27.4, "Al": 14.8}}, "ground_state": {"method": "r²SCAN", "program": "our DFT code", "energy_above_hull_meV_per_atom": 12, "magnetic_order": "none"}, "run_times": {"this_property": ["Our DFT code, r²SCAN single point with Bader charges (14 atoms, 375 k-points): 19 s on 16 vCPUs (AMD EPYC)."]}}